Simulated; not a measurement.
{"property": "core-level binding energies and their shifts (XPS)", "surface": "amorphous InGaZnO₄ with 6.9 OH per nm²", "species": "MeOH (methanol), after a reaction on the surface. It is split into CH3O (bonded to the surface's Ga) and H (bonded to the surface's O). Within the adsorbate 1 O–H bond opened. Within the slab 1 Ga–O bond opened.", "structure_from": "r²SCAN+rVV10 in our DFT code relaxed it, after a search with a learned potential. That search was for the whole adsorbate and met this product on the way, so other products may lie lower, and the barrier to it wasn't calculated. In that functional it lies at -1.23 eV from the clean slab and the free adsorbate.", "series": ["Core levels of the products of the adsorption of water and the alcohols, ROH, on amorphous InGaZnO₄ with 6.9 OH per nm², changing the group R", "Core levels of the products of the adsorption of MeOH on hydroxylated amorphous oxides, changing the oxide"], "slab": "The slab was cut from a glass that the learned potential PET-MAD-S 1.6 quenched from the melt, and that r²SCAN+rVV10 relaxed to zero stress. Its lower part is held, and carries three split water molecules. That potential placed the water, and annealed the slab, and r²SCAN+rVV10 then chose among several forms. Here its cell has 56 O, 12 Zn, 12 In, 12 Ga, 18 H and C in all, on 1.16 nm², which makes 0.86 of the added species per nm². This is one patch of 1.2 nm² of one glass, whose sites differ from each other and from other patches'. The clean face is metastable, as a rearranged form of a slab of 105 atoms lies about 0.4 eV lower in r²SCAN+rVV10.", "definition": "A binding energy is the energy that takes one electron out of that atom's core shell, with the other electrons relaxed and the nuclei held, as in the main line of an X-ray photoelectron spectrum (XPS). It counts from the clean face's vacuum level, with the substrate's own lines held where they are on the clean face, as spectra are aligned in practice. A measured spectrum counts from the sample's Fermi level, and so lies several eV lower, so it's the distances between the lines here, the substrate's included, that compare with one. A shift is this line less the other, so that a positive one is a higher binding energy. Its initial-state part is the change in the depth of the shell's Kohn–Sham level without a hole, and its final-state part is the rest, which is negative where the hole is better screened. Satellites, multiplets and vibrations are left out.", "method": "Plane-wave PAW DFT in VASP 6.6.1, in r²SCAN, HSE06 and PBEsol, all on that one structure, with a cutoff of 450 eV, real-space projectors, Gaussian smearing of 0.05 eV, the Γ point, and the Coulomb kernel cut off across the vacuum. The PAW files are O, Zn, In_d, Ga_d, H and C. Each energy is the difference of two self-consistent total energies, with and without the hole (ΔSCF). The hole is spherical and has no spin, and the rest of the core is frozen. The runs have no spin. The electron leaves the slab. Our own classical correction turns the thin slab, with a hole in every cell, into a thick solid with one hole. It treats the hole as a charge in a layered dielectric (after Komsa and Pasquarello, Phys. Rev. Lett. 110, 095505, 2013), whose permittivity is the slab's own answer to a field in r²SCAN. With a hole the bands' fillings are held, with few or no empty bands, so VASP's warnings of too few bands and of their order are expected. The energy is minimised until a step gains under 3 meV, or for at most 16 steps (twice, if those still gain over 30), in PBEsol from the ground state's orbitals, and then in each other functional from the last one's. That aims at the state which grows out of the ground state, though where the hole pulls an empty level down, electrons can drift into it. Charges are Bader's, from critic2, and count the hole's own. They're only a rough guide to a shift, since a hole makes its atom's basin swell, and the border between two atoms of one element moves easily. So a species' gain of Bader electrons overstates what the hole draws from the slab, most of all where its atom is bonded to the surface. A bond here is a distance within about 0.4 Å of the sum of two covalent radii.", "scale": "The calculation gives only differences, so each functional is made to match one measured line of each element, which no shift depends on: O 1s at 539.9 eV in H2O gas (as given by Ozaki et al., 2016); C 1s at 290.84 eV in CH4 gas (as given by Wang and Chong, 2025); Ga 2p3/2 at 1116.4 eV from the Fermi level in gallium (as given by the X-Ray Data Booklet), with HSE06 made to match r²SCAN on GaMe3 gas instead; In 3d5/2 at 443.9 eV from the Fermi level in indium (as given by the X-Ray Data Booklet), with HSE06 made to match r²SCAN on InMe3 gas instead; Zn 2p3/2 at 1021.8 eV from the Fermi level in zinc (as given by the X-Ray Data Booklet), with HSE06 made to match r²SCAN on ZnMe2 gas instead. ", "known_errors": "Our lab check was on OH, water and small molecules on oxides, half of them on TiO₂. r²SCAN missed 14 measured shifts between two lines of one element in one sample by 0.30 eV on average, or 11% of their mean size (HSE06 by 0.31 eV and PBEsol by 0.29 eV), and by 1.1 at most, and had the right sign in 14 of the 14 of 0.2 eV or more. It missed 4 distances between lines of unlike elements by 0.34 eV on average, or 0.16% (HSE06 by 0.26 eV and PBEsol by 0.53 eV), and by 0.5 at most. That met our own marks. It had no case like this one, with such a species on this sort of substrate, so these values' errors may be larger. The scale of Ga, In and Zn is set in a metallic crystal, and carries over to other materials less well. On such scales r²SCAN's binding energies of gases were off from measurements by -0.1 to +0.1 eV for Sn, -1.2 to -0.3 eV for Ti, -1.1 to -0.3 eV for Cr, +0.3 to +0.4 eV for Fe and +0.2 to +0.9 eV for Co (at most 0.3%), and no other element was tested. A distance between such a line and another element's has that error too, and shifts between like compounds should be surer. On the molecules by which we chose the PAW files, r²SCAN's shifts differed on average from those of all-electron PySCF, whose whole core relaxes, by 0.03 eV for O (2%; 8 molecules; 0.05 eV in the final-state part alone), 0.05 eV for C (1%; 10 molecules; 0.03 eV in the final-state part alone), 0.04 eV for Ga (2%; 4 molecules; 0.29 eV in the final-state part alone), 0.04 eV for In (2%; 3 molecules; 0.08 eV in the final-state part alone) and 0.14 eV for Zn (6%; 3 molecules; 0.29 eV in the final-state part alone). In tests on a few insulators and semiconductors, a line moved by 0.03 eV on average and 0.16 at most with the holes twice as far apart, at the same coverage (21 holes, in PBEsol); by 0.03 eV on average and 0.10 at most with a thicker slab (9 holes, in PBEsol); by 0.01 eV on average and 0.08 at most with a finer k-mesh (15 holes, in PBEsol); by 0.03 eV on average and 0.13 at most with a cutoff of 600 eV and exact projectors (9 holes, in r²SCAN). Between our thin slabs of one compound, the distance of the substrate's own lines from each other varies by up to about 0.4 eV (0.7 in SrTiO₃). No shift of a surface species from a free molecule was checked against measurements, and such a one also has the error of the face's vacuum level. The lines are for this coverage, and include the field of the species in the other cells. In three PBEsol tests outside metals, a quarter of the coverage moved a line by 0.14 to 0.37 eV, or 14 to 27% of the species' change to the vacuum level. A line also depends on its structure: bonds 0.02 Å shorter moved one molecule's Hf 4f by 0.22 eV.", "substrate": {"about": "Its own lines are of a hole on one atom near the clean slab's middle, which is only 5 Å under its outermost atoms, moved by their initial-state shifts to the mean of that element's atoms there.", "binding_energy_eV": {"In 3d5/2": {"r²SCAN": 448.97, "HSE06": 449.05, "PBEsol": 448.82}, "Ga 2p3/2": {"r²SCAN": 1121.72, "HSE06": 1121.84, "PBEsol": 1121.49}, "Zn 2p3/2": {"r²SCAN": 1025.85, "HSE06": 1025.97, "PBEsol": 1025.75}, "O 1s": {"r²SCAN": 534.55, "HSE06": 534.54, "PBEsol": 534.64}}, "standard_deviation_of_those_atoms'_levels_in_r²SCAN_eV": {"In": 0.35, "Ga": 0.36, "Zn": 0.21, "O": 0.43}, "electronic_permittivity_in_the_slab's_middle_in_r²SCAN": 4.0, "change_of_the_vacuum_level_from_the_clean_face's_in_r²SCAN_eV": 0.03}, "lines": [{"line": "O 1s", "atom": "O1", "which_is": "O in CH3O, bonded to C, and to Ga of the surface", "atoms_like_it_with_itself": 1, "bond_lengths_ang": {"C": [1.41], "surface Ga": [1.84]}, "hydrogen_bonds": ["accepted from O, 1.76 Å from the H"], "height_over_the_clean_face's_outermost_heavy_atom_ang": 0.6, "binding_energy_eV": {"r²SCAN": 535.98, "HSE06": 536.0, "PBEsol": 536.09}, "shifts": [{"from": "the substrate's own line", "eV": {"r²SCAN": 1.43, "HSE06": 1.46, "PBEsol": 1.44}, "initial-state_part_in_r²SCAN_eV": 0.01, "final-state_part_in_r²SCAN_eV": 1.42}, {"from": "free MeOH's O bonded to H and C", "eV": {"r²SCAN": -3.12, "HSE06": -3.1, "PBEsol": -3.09}, "initial-state_part_in_r²SCAN_eV": -0.73, "final-state_part_in_r²SCAN_eV": -2.39}], "in_r²SCAN": {"bader_charge_without_and_with_the_hole_e": [-1.22, -0.7], "species'_gain_of_bader_electrons_with_the_hole": 0.25, "correction_for_the_hole's_images_already_included_eV": 2.96}}, {"line": "C 1s", "atom": "C2", "which_is": "C in CH3O, bonded to 3 H and O", "atoms_like_it_with_itself": 1, "bond_lengths_ang": {"H": [1.09, 1.1, 1.1], "O": [1.41]}, "height_over_the_clean_face's_outermost_heavy_atom_ang": 1.3, "binding_energy_eV": {"r²SCAN": 291.02, "HSE06": 291.07, "PBEsol": 290.91}, "shifts": [{"from": "free MeOH's C bonded to 3 H and O", "eV": {"r²SCAN": -1.49, "HSE06": -1.45, "PBEsol": -1.57}, "initial-state_part_in_r²SCAN_eV": -0.12, "final-state_part_in_r²SCAN_eV": -1.37}], "in_r²SCAN": {"bader_charge_without_and_with_the_hole_e": [0.5, -0.57], "species'_gain_of_bader_electrons_with_the_hole": 0.14, "correction_for_the_hole's_images_already_included_eV": 3.09}}, {"line": "Ga 2p3/2", "atom": "Ga3", "which_is": "surface Ga bonded to 3 O, and to O of the species", "atoms_like_it_with_itself": 1, "bond_lengths_ang": {"O": [1.82, 1.85, 1.91], "species O": [1.84]}, "height_over_the_clean_face's_outermost_heavy_atom_ang": -1.2, "binding_energy_eV": {"r²SCAN": 1122.08, "HSE06": 1122.21, "PBEsol": 1121.86}, "shifts": [{"from": "the substrate's own line", "eV": {"r²SCAN": 0.36, "HSE06": 0.37, "PBEsol": 0.37}, "initial-state_part_in_r²SCAN_eV": -0.09, "final-state_part_in_r²SCAN_eV": 0.45}], "in_r²SCAN": {"bader_charge_without_and_with_the_hole_e": [1.9, 2.29], "correction_for_the_hole's_images_already_included_eV": 2.71}}, {"line": "O 1s", "atom": "O4", "which_is": "surface O bonded to H, Zn and Ga", "atoms_like_it_with_itself": 1, "bond_lengths_ang": {"H": [0.99], "Zn": [1.91], "Ga": [1.94]}, "hydrogen_bonds": ["donated to O, 1.76 Å from the H"], "height_over_the_clean_face's_outermost_heavy_atom_ang": -0.5, "binding_energy_eV": {"r²SCAN": 536.19, "HSE06": 536.18, "PBEsol": 536.21}, "shifts": [{"from": "the substrate's own line", "eV": {"r²SCAN": 1.64, "HSE06": 1.65, "PBEsol": 1.57}, "initial-state_part_in_r²SCAN_eV": 0.44, "final-state_part_in_r²SCAN_eV": 1.2}], "in_r²SCAN": {"bader_charge_without_and_with_the_hole_e": [-1.28, -0.87], "correction_for_the_hole's_images_already_included_eV": 2.75}}], "agreement_of_the_functionals": {"shifts_whose_sign_they_agree_on": 5, "shifts_whose_sign_they_disagree_on": 0, "their_mean_span": "0.05 eV, or 3% of the shifts' mean size"}, "clean_face's_top_atoms'_binding_energies_in_r²SCAN_eV": ["O bonded to H, Ga and In, 2.7 Å deep: 535.99", "O bonded to H, Ga and In, 0.3 Å deep: 537.20", "Ga bonded to 4 O, 2.0 Å deep: 1121.90", "Ga bonded to 4 O, 2.5 Å deep: 1122.23", "O bonded to H and Ga, 0.0 Å deep: 536.09", "O bonded to H and Ga, 0.4 Å deep: 536.46", "O bonded to H and 2 Zn, 1.8 Å deep: 536.45", "O bonded to H, In and Zn, 0.5 Å deep: 535.83", "Ga bonded to 5 O, 1.8 Å deep: 1122.26"], "structure": {"about": "In Å, with z along the outward normal. The atoms with lines are numbered, and the rest of the species and the slab's nearest atoms follow.", "cell_ang": [[10.829, 0.0, 0.0], [0.318, 10.751, 0.0], [0.0, 0.0, 24.0]], "atoms": ["O1 0.00 0.00 0.00", "C2 -0.32 -1.17 0.72", "Ga3 -0.51 0.06 -1.76", "O4 2.37 0.64 -1.09", "H 0.14 -2.07 0.27", "H 0.04 -1.08 1.74", "H -1.40 -1.34 0.75", "H 1.66 0.36 -0.47", "O -2.21 -0.55 -2.03", "O -0.10 1.76 -2.36", "Zn 1.76 2.28 -1.83", "O 0.78 -1.10 -2.55", "Ga 2.70 -0.77 -2.39", "H -2.53 -0.22 -2.89", "O 3.76 0.48 -3.37", "H 4.27 1.16 -2.89", "O 3.42 -1.90 -0.96", "H 3.00 -1.88 -0.10", "Ga 0.13 -2.73 -3.13", "O -1.10 -0.38 -4.92", "Ga -1.39 3.09 -2.53", "O 1.56 3.95 -0.76", "O 2.44 3.45 -3.27", "O -2.31 2.29 -3.92"]}, "run_times": ["the ground state of a slab in VASP, in PBEsol and then r²SCAN and then HSE06, with its answer to a field (111 atoms): 1,437 s on 16 vCPUs (AMD EPYC).", "a core hole of a slab in VASP, in PBEsol and then r²SCAN and then HSE06, 4 runs (111 atoms): 713 to 1,304 s each on 16 vCPUs (AMD EPYC, Intel Xeon)."]}